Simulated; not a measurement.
{"formula": "LiAgSn2Cl6", "space_group": "R3", "property": "band gap", "method": {"name": "HSE06, without phonons or spin–orbit coupling, but for the values that name the coupling", "program": "dft"}, "notes": ["The change that spin–orbit coupling makes to the gap is from HSE06 made self-consistent with it.", "If this is a halide perovskite, its gap with the coupling is far too narrow: in our tests by 0.5 eV with germanium, and in static cubic cells by 1.1 to 2.1 with tin and 1.5 with lead.", "Coordinates of k are in the reciprocal axes of the conventional cell."], "structure": {"cell": {"a": 7.12, "c": 17.751}, "sites": [["Li", "3a", 0, 0, 0], ["Ag", "3a", 0, 0, 0.4895], ["Sn", "3a", 0, 0, 0.1993], ["Sn", "3a", 0, 0, 0.6932], ["Cl", "9b", 0.0106, 0.4151, 0.2678], ["Cl", "9b", 0.0453, 0.7498, 0.0999]], "relaxed_in": "r²SCAN+rVV10", "starting_structure": "a calculated one from the Alexandria database"}, "values": {"band_gap_eV": 4.34, "gap_type": "indirect", "valence_top_at": "Γ", "conduction_bottom_at": "zone-boundary point k = (0, 0.5, 1)", "least_direct_gap_eV": 4.46, "least_direct_gap_at": "zone-boundary point k = (0, 0.5, 1)", "band_gap_with_spin_orbit_eV": 4.28, "least_direct_gap_with_spin_orbit_eV": 4.4}, "ground_state": {"method": "r²SCAN+rVV10", "program": "dft", "energy_above_hull_meV_per_atom": 35, "band_gap_eV": 3.63, "band_gap_with_spin_orbit_eV": 3.53, "magnetic_order": "none"}, "notes_on_the_results": {"on_the_method": {"known_error": "In our tests on ten ionic halides to which it gave 4 to 6 eV, HSE06 was 1.1 to 2.6 eV narrower than the measured band gap."}}, "run_times": {"this_property": ["HSE06 single point with band energies, 2 runs (10 atoms): 20 s (16 k-points, bands at 1 k-point) and 27 s (3×3×3 k-mesh, bands at 4 k-points) on 16 vCPUs (Intel Xeon).", "HSE06+SOC single point with band energies (10 atoms, 16 k-points, bands at 1 k-point): 70 s on 16 vCPUs (Intel Xeon).", "Together these used 31 vCPU-minutes."]}}